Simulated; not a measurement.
{"formula": "RbK3Zn2Pb2", "space_group": "Pm", "property": "spin–orbit splittings at the band edges", "method": {"name": "r²SCAN with spin–orbit coupling", "program": "dft", "known_error": "In our tests on 11 semiconductors with no atom heavier than tellurium, r²SCAN's split-off energies were typically 5% under the measured ones (in Carrier and Wei, arXiv:cond-mat/0403409), while its gaps are usually too narrow, and its spin splittings have had only one test against measurement (Sakano et al., arXiv:1205.3005)."}, "notes": ["The bands, and so the gap, were made self-consistent with spin–orbit coupling, with no atom moved.", "Coordinates of k are in the reciprocal axes of the conventional cell.", "The remaining notes are on the crystal's structure and ground state.", "Without spin–orbit coupling, the gap in r²SCAN of a compound of Pb, Bi or Po can be far wider than the real one, as it is in PbTe and Bi₂Te₃."], "structure": {"cell": {"a": 6.801, "b": 6.506, "c": 7.073, "beta": 106.68}, "sites": [["Rb", "1a", 0, 0, 0], ["K", "1a", 0.343, 0, 0.6644], ["K", "1b", 0.0543, 0.5, 0.3488], ["K", "1b", 0.7081, 0.5, 0.6805], ["Zn", "2c", 0.531, 0.2501, 0.1727], ["Pb", "1a", 0.7719, 0, 0.4364], ["Pb", "1b", 0.2815, 0.5, 0.9158]], "relaxed_in": "r²SCAN", "starting_structure": "a calculated one from the Open Quantum Materials Database"}, "values": {"r²SCAN_gap_without_the_coupling_eV": 0.42, "r²SCAN_gap_with_the_coupling_eV": 0.47, "valence_top_at": "near k = (0.13, 0.35, 0.24)", "conduction_bottom_at": "near k = (0.04, 0.01, 0.05)", "valence_spin_splitting_meV": 11, "conduction_spin_splitting_meV": 11}, "ground_state": {"method": "r²SCAN", "program": "dft", "energy_above_hull_meV_per_atom": 7, "magnetic_order": "none"}, "notes_on_the_results": {"notes": ["Without the coupling, neither edge is a threefold level that lies clear of the other bands, so no split-off energy is given.", "Spins at the valence edge: the band's two branches lie 11 meV apart. The edge is a valley away from the k-points at which time reversal makes them meet, so it has no linear coefficient. Of such points the band comes nearest to the edge at the zone-boundary point k = (0.5, 0, −0.5), 32 meV lower, near which its branches part by 2αk, with α of 0.06 eV Å along [0 1 0], under 0.05 roughly along [2 0 3], and next to nothing at right angles to both.", "Spins at the conduction edge: the band's two branches lie 11 meV apart. The edge lies 0.070 Å⁻¹ from Γ, where time reversal makes them meet, and 29 meV lower than the band there. That is more than the splitting, so the edge has been moved by something else, and no linear coefficient describes it. Close to Γ the band's branches part by 2αk, with α of 0.86 eV Å along [0 1 0], 0.50 roughly along [1 0 0], and next to nothing at right angles to both, which doesn't count as the edge's."]}, "run_times": {"this_property": ["r²SCAN+SOC single point with band energies (8 atoms, 48 k-points, with a search for the band edges over many further k-points): 62 s on 16 vCPUs (Intel Xeon)."]}}